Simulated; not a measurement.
{"formula": "RbMgScTe3", "space_group": "P2_1/m", "property": "band gap under pressure", "method": {"name": "r²SCAN+rVV10, from cells of slightly less and more volume with the shape and atoms relaxed, at 0 K", "program": "dft", "known_error": "In our tests of r²SCAN on nine mostly stiff crystals without moments, the gap's dE/d ln V was on average 1.0 eV from the measured one and its dE/dP 7 meV per GPa, though a soft crystal's error per GPa can be many times that."}, "notes": ["The slopes leave out spin–orbit coupling, which can change them.", "The remaining notes are on the crystal's structure and ground state.", "The gap in r²SCAN+rVV10 is typically 20 to 30% too narrow, by our tests.", "With spin–orbit coupling a gap in r²SCAN+rVV10 is usually too narrow, so it needn't be nearer the real one than the gap without."], "values": {"gap_slope_with_pressure_meV_per_GPa": -60.5, "gap_slope_with_log_volume_eV": 1.21, "least_direct_gap_slope_with_log_volume_eV": 1.21, "hydrostatic_bulk_modulus_GPa": 19.9}, "structure": {"cell": {"a": 9.478, "b": 4.365, "c": 10.617, "beta": 109.75}, "sites": [["Rb", "2e", 0.2196, 0.25, 0.2481], ["Mg", "2e", 0.0849, 0.25, 0.6139], ["Sc", "2e", 0.6687, 0.25, 0.1291], ["Te", "2e", 0.119, 0.25, 0.8777], ["Te", "2e", 0.5281, 0.25, 0.845], ["Te", "2e", 0.7749, 0.25, 0.4528]], "relaxed_in": "r²SCAN+rVV10", "starting_structure": "a calculated one from the Alexandria database"}, "ground_state": {"method": "r²SCAN+rVV10", "program": "dft", "energy_above_hull_meV_per_atom": 20, "band_gap_eV": 1.47, "band_gap_with_spin_orbit_eV": 1.27, "magnetic_order": "none"}, "notes_on_the_results": {"notes": ["With 2% less and more volume (steps of 0.02 in ln V), and the shape and atoms relaxed, the pressure changes by +0.42 and −0.38 GPa, which is a bulk modulus of 19.9 GPa. Each 1% of volume changes a by 0.55%, b by 0.16% and c by 0.38%, and the angles too.", "The r²SCAN+rVV10 gap changes by −25 meV when squeezed and by +23 meV when stretched, so dE/d ln V is 1.21 eV and dE/dP is −60.5 meV per GPa.", "The gap stays direct, so the least direct gap has nearly the same slope."]}, "run_times": {"this_property": ["r²SCAN+rVV10 relaxation in a fixed cell, 9 runs (12 atoms, 100 k-points): from 15 s to 47 s (both of those: 5 steps) on 16 vCPUs, summing to 3.6 min.", "r²SCAN+rVV10 single point with band energies, 3 runs (12 atoms, 24 k-points, bands at 32 k-points): 6 to 10 s each on 16 vCPUs, summing to 25 s.", "Together these used 65 vCPU-minutes."]}}